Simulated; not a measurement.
{"formula": "K2GaSb2", "space_group": "Pnma", "property": "Bader charges", "method": {"name": "r²SCAN+rVV10, with Bader's analysis of the density", "program": "our DFT code", "known_error": "In our tests on over 100 crystals, our DFT code's and VASP's mean charges of an element differed by 0.01 e in the median, and by about 0.3 e at most, in perchlorates, where our DFT code's match a calculation with all the electrons."}, "notes": ["Sites are numbered by element in the order of the structure's list, and are given only where an element's atoms differ by 0.05 e or more.", "A Bader charge is not an oxidation state: in a salt it's usually smaller, and in an alloy it also counts how the atoms share the space.", "Our own script averages the atoms' charges, and gives any maximum of the density on a bond between two like atoms of a non-metal or metalloid to those atoms.", "The values leave out spin–orbit coupling.", "The remaining notes are on the crystal's structure and ground state.", "The gap in r²SCAN+rVV10 is typically 20 to 30% too narrow, by our tests."], "values": {"mean_charges_e": {"K": 0.77, "Ga": 0.07, "Sb": -0.81}, "charges_of_unlike_sites_e": {"Sb1": -0.83, "Sb2": -0.79, "Sb3": -0.71, "Sb4": -0.91}, "mean_basin_volumes_Å3": {"K": 23.9, "Ga": 25.4, "Sb": 51.3}}, "structure": {"cell": {"a": 15.055, "b": 10.28, "c": 9.085}, "sites": [["K", "8d", 0.0159, 0.0275, 0.2269], ["K", "8d", 0.2338, 0.5299, 0.5906], ["Ga", "4c", 0.0941, 0.25, 0.5843], ["Ga", "4c", 0.3209, 0.25, 0.7766], ["Sb", "4c", 0.1517, 0.25, 0.8501], ["Sb", "4c", 0.2016, 0.25, 0.3646], ["Sb", "4c", 0.3714, 0.25, 0.504], ["Sb", "4c", 0.4309, 0.25, 0.9984]], "relaxed_in": "r²SCAN+rVV10", "starting_structure": "a calculated one from the Materials Project"}, "ground_state": {"method": "r²SCAN+rVV10", "program": "our DFT code", "energy_above_hull_meV_per_atom": 0, "magnetic_order": "none"}, "run_times": {"this_property": ["Our DFT code, r²SCAN+rVV10 single point with Bader charges (40 atoms, 36 k-points): 54 s on 16 vCPUs (AMD EPYC)."]}}